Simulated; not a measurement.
{"formula": "Ni2InSn2", "space_group": "Pmmn", "property": "electric field gradients and quadrupole couplings", "method": {"name": "r²SCAN", "program": "our DFT code", "known_error": "In our tests on 74 crystals, 83 quadrupole couplings of various elements lay typically 10% from the measured ones, and within 25% four times in five, though small ones can be far off."}, "notes": ["The gradients are for atoms at rest. Vzz is the tensor's principal value of largest size. A coupling is the size of eQVzz/h, for the isotope's tabulated quadrupole moment Q (Stone, IAEA, INDC(NDS)-0833, 2021). A site's number counts its element's sites in the structure's order.", "Spin–orbit coupling is left out, which can move the gradients at and beside In and Sn. In our tests it moved some heavy elements' by next to nothing, and Bi's in Bi₂Se₃ by over half."], "caution": "Some of these results are doubtful; see the notes after them.", "structure": {"origin_choice": 2, "cell": {"a": 4.39, "b": 4.476, "c": 9.167}, "sites": [["Ni", "2a", 0.25, 0.25, 0.0059], ["Ni", "2a", 0.25, 0.25, 0.3362], ["In", "2b", 0.25, 0.75, 0.172], ["Sn", "2b", 0.25, 0.75, 0.497], ["Sn", "2b", 0.25, 0.75, 0.8334]], "relaxed_in": "r²SCAN", "starting_structure": "a calculated one from the Alexandria database"}, "values": {"sites": {"Ni1": {"Vzz_1e21_V_per_m2": 0.34, "asymmetry": 0.6, "isotope": "61Ni", "quadrupole_coupling_size_MHz": 1.32, "highest_NQR_line_MHz": 0.699}, "Ni2": {"Vzz_1e21_V_per_m2": -1.17, "asymmetry": 0.75, "isotope": "61Ni", "quadrupole_coupling_size_MHz": 4.57, "highest_NQR_line_MHz": 2.49}, "In": {"Vzz_1e21_V_per_m2": 7.18, "asymmetry": 0.58, "Vzz_axis": "along a", "isotope": "115In", "quadrupole_coupling_size_MHz": 134, "highest_NQR_line_MHz": 21.7}, "Sn1": {"Vzz_1e21_V_per_m2": -1.29, "asymmetry": 0.14}, "Sn2": {"Vzz_1e21_V_per_m2": -9.24, "asymmetry": 0.57}}}, "ground_state": {"method": "r²SCAN", "program": "our DFT code", "energy_above_hull_meV_per_atom": 93, "magnetic_order": "none"}, "notes_on_the_results": {"notes": ["By Löwdin's projections, In's p orbital along the axis of Vzz holds 0.70 electrons, and the two across it 0.79 each on average. These counts move charge from anions to cations, so they compare only between sites with like neighbours, and to about 0.03 electron. In our tests an imbalance of under 0.2 electron followed the gradient poorly.", "The gradient at Ni1 and Ni2 is less sure than the known error says. In our repeats of gradients over 0.3 × 10²¹ V/m² that passed our other checks, our DFT code's and VASP's sizes differed by over a quarter at 17 of 48 sites of Ni and 12 of 44 of Ir, against 4% of all others.", "At Ni1, Ni2, Sn1 and Sn2, a coarser mesh of k-points may change the gradient by up to a quarter, or by 0.04 × 10²¹ V/m² where it is small."]}, "run_times": {"this_property": ["Our DFT code, r²SCAN single point with electric field gradients, 2 runs (10 atoms): 9 s (1,000 k-points) and 45 s (2,184 k-points) on 16 vCPUs.", "Our DFT code, r²SCAN single point (10 atoms, 486 k-points): 77 s on 4 vCPUs (Intel Xeon).", "Together these used 20 vCPU-minutes."]}}